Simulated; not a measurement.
{"formula": "KYGe2Cl8", "space_group": "P-1", "property": "electric field gradients and quadrupole couplings", "method": {"name": "r²SCAN+rVV10", "program": "dft", "known_error": "In our tests on 74 crystals, 83 quadrupole couplings of various elements lay typically 10% from the measured ones, and within 25% four times in five, though small ones can be far off."}, "notes": ["The gradients are for atoms at rest. Vzz is the tensor's principal value of largest size. A coupling is the size of eQVzz/h, for the isotope's tabulated quadrupole moment Q (Stone, IAEA, INDC(NDS)-0833, 2021). A site's number counts its element's sites in the structure's order.", "The remaining notes are on the crystal's structure and ground state.", "The gap of a halide in r²SCAN+rVV10 is typically 25 to 35% too narrow, by our tests."], "values": {"sites": {"K": {"Vzz_1e21_V_per_m2": -1.7, "asymmetry": 0.24, "isotope": "39K", "quadrupole_coupling_size_MHz": 2.48, "highest_NQR_line_MHz": 1.25}, "Y": {"Vzz_1e21_V_per_m2": -5.11, "asymmetry": 0.59}, "Ge": {"Vzz_1e21_V_per_m2": -12.1, "asymmetry": 0.38, "isotope": "73Ge", "quadrupole_coupling_size_MHz": 57.3, "highest_NQR_line_MHz": 9.43}, "Cl1": {"Vzz_1e21_V_per_m2": 6.34, "asymmetry": 0.44, "Vzz_axis": "at 21° to its shortest bond (to Y)", "isotope": "35Cl", "quadrupole_coupling_size_MHz": 12.5, "highest_NQR_line_MHz": 6.46}, "Cl2": {"Vzz_1e21_V_per_m2": 12.8, "asymmetry": 0.42, "Vzz_axis": "towards a neighbouring Ge", "isotope": "35Cl", "quadrupole_coupling_size_MHz": 25.3, "highest_NQR_line_MHz": 13.0}, "Cl3": {"Vzz_1e21_V_per_m2": 8.95, "asymmetry": 0.55, "Vzz_axis": "at 14° to its shortest bond (to Ge)", "isotope": "35Cl", "quadrupole_coupling_size_MHz": 17.7, "highest_NQR_line_MHz": 9.28}, "Cl4": {"Vzz_1e21_V_per_m2": 14.6, "asymmetry": 0.05, "Vzz_axis": "towards a neighbouring Ge", "isotope": "35Cl", "quadrupole_coupling_size_MHz": 28.8, "highest_NQR_line_MHz": 14.4}}}, "structure": {"cell": {"a": 5.945, "b": 6.673, "c": 8.779, "alpha": 84.95, "beta": 89.04, "gamma": 88.31}, "sites": [["K", "1a", 0, 0, 0], ["Y", "1b", 0, 0, 0.5], ["Ge", "2i", 0.488, 0.4683, 0.2537], ["Cl", "2i", 0.2274, 0.8258, 0.291], ["Cl", "2i", 0.2472, 0.3321, 0.4623], ["Cl", "2i", 0.2769, 0.866, 0.7238], ["Cl", "2i", 0.258, 0.3767, 0.0669]], "relaxed_in": "r²SCAN+rVV10", "starting_structure": "a calculated one from the Alexandria database"}, "ground_state": {"method": "r²SCAN+rVV10", "program": "dft", "energy_above_hull_meV_per_atom": 60, "magnetic_order": "none"}, "notes_on_the_results": {"notes": ["By Löwdin's projections, Cl2's p orbital along the axis of Vzz holds 1.64 electrons, and the two across it 1.88 each on average; Cl3's p orbital along the axis of Vzz holds 1.70 electrons, and the two across it 1.89 each on average; Cl4's p orbital along the axis of Vzz holds 1.61 electrons, and the two across it 1.91 each on average. These counts move charge from anions to cations, so they compare only between sites with like neighbours, and to about 0.03 electron. In our tests such counts followed large changes of a gradient, but not always those of about 10%."]}, "run_times": {"this_property": ["r²SCAN+rVV10 single point with electric field gradients (12 atoms, 120 k-points): 6 s on 16 vCPUs (AMD EPYC).", "r²SCAN+rVV10 single point (12 atoms, 120 k-points): 22 s on 16 vCPUs (Intel Xeon).", "Together these used 7.5 vCPU-minutes."]}}